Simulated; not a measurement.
{"formula": "LaIrO5", "space_group": "P-1", "property": "band gap", "method": {"name": "HSE06, without phonons or spin–orbit coupling", "program": "The DFT code (and the DFT code for the ground state's spin–orbit coupling)", "known_error": "In our one test on a magnet of a 4d or 5d metal HSE06's gap was about 2 eV wider than the measured one, and in 44 magnetic insulators of 3d metals it missed by 0.7 eV on average."}, "notes": ["Whether the gap is direct is judged in the zone of the magnetic cell, which is twice as large as the crystal's primitive cell and folds its bands.", "HSE06 with spin–orbit coupling isn't set up here for magnets.", "Spin–orbit coupling, which is left out, may change this gap.", "An atomic sphere holds only a third to three quarters of a 4d or 5d ion's spin.", "The remaining notes are on the crystal's structure and ground state.", "The ground state's two gaps alone don't show whether spin–orbit coupling has inverted the bands.", "Without a U, r²SCAN can turn an insulating oxide or halide with moments into a metal.", "The magnetic orders were compared without spin–orbit coupling, which is strong on Ir, and can change which is lowest.", "r²SCAN can give a metal moments that are too large, or that the real one lacks, and can choose the wrong order."], "caution": "Some of these results are doubtful; see the notes after them.", "structure": {"cell": {"a": 5.613, "b": 5.681, "c": 7.522, "alpha": 69.82, "beta": 70.16, "gamma": 71.7}, "sites": [["La", "2i", 0.4409, 0.5569, 0.2486], ["Ir", "1a", 0, 0, 0], ["Ir", "1b", 0, 0, 0.5], ["O", "2i", 0.0112, 0.8665, 0.2821], ["O", "2i", 0.2054, 0.2192, 0.3364], ["O", "2i", 0.2486, 0.1767, 0.9391], ["O", "2i", 0.2614, 0.7059, 0.9624], ["O", "2i", 0.299, 0.7328, 0.5322]], "relaxed_in": "r²SCAN", "starting_structure": "a calculated one from the Alexandria database"}, "values": {"band_gap_eV": 1.07, "gap_type": "indirect", "least_direct_gap_eV": 1.18, "band_gap_with_spin_orbit_eV": null, "sizes_of_the_largest_moments_within_atomic_spheres_μB": {"Ir": 0.65, "O": 0.19}}, "ground_state": {"method": "r²SCAN", "program": "The DFT code, and the DFT code for spin–orbit coupling, in r²SCAN's locally collinear form", "energy_above_hull_meV_per_atom": 147, "band_gap_eV": 0.0, "band_gap_with_spin_orbit_eV": 0.09, "magnetic_order": "antiferromagnetic", "kind_of_order_is_decided_in_this_method": false}, "notes_on_the_results": {"notes": ["HSE06 can hold up moments and open a false gap in a compound of a 4d or 5d metal that is really a metal, as many ruthenates and molybdates are.", "The structure was relaxed as a metal's, since r²SCAN leaves it no gap.", "The remaining notes are on the crystal's structure and ground state.", "The crystal's relaxation began in space group C2/c with 14 atoms in the primitive cell, and didn't keep that symmetry.", "The magnetic order is undecided, since the lowest states are too close to rank with confidence.", "Against the structure on which the magnetic orders were first compared, the lowest one's relaxation strains the crystal by up to 2.4% and shifts atoms by up to 0.52 Å.", "The run with the coupling has a gap of 0.09 eV, and the ground state has none without it, where one under 0.05 eV counts as none. With the coupling, single spins ended up to 93° from their starting order and axis, so its changes include that.", "With spin–orbit coupling, Ir's spin density can point many ways within each atom, and r²SCAN has no unique form for that. The run with it takes the locally collinear form, which follows the spin's direction at each point. The gap and Ir's spin can depend strongly on that choice, and on the code. The projected form, which is the DFT code's default and takes only the spin along one axis, tends to give narrower gaps, and the multicollinear form wider ones. None is known to be the most accurate."]}, "run_times": {"this_property": ["HSE06 single point with band energies, 2 runs (28 atoms, 48 k-points, spin-polarised): 18 min (bands at 4 k-points) and 27 min (bands at 7 k-points) on 32 vCPUs (AMD EPYC)."]}}